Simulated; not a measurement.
{"formula": "BaCaO2", "space_group": "Pnma", "property": "point defect", "of": {"defect": "interstitial O"}, "method": {"name": "HSE06 supercell at one k-point, with the atoms held where r²SCAN left them after a search in PBEsol, and corrected for its size", "program": "VASP 6.6.1, with our DFT code for the band gap and the permittivities, and pydefect 0.10.1 for the correction"}, "notes": ["Charges from 0 to −2 were calculated, in a supercell of 64 atoms whose images lie 9.7 Å apart. There, at one mean-value k-point, away from Γ, VASP relaxed nine defect structures with PBEsol, and then, with r²SCAN, the best at each charge that the defect held. A relaxation stops, often at its first step in the second functional, once it is predicted to gain under 4 meV more in the first or 8 meV in the second, and that gain is counted. One that runs out of steps may have up to 50 meV left. The size correction (after Kumagai and Oba) uses a static permittivity of 15.0 to 18.8 by axis.", "Only its likeliest places were calculated, so a lower one may have been missed. Only the nearest neighbours are listed, so longer bonds may be left out.", "The remaining notes are on the crystal's structure and ground state.", "The gap in r²SCAN is typically 20 to 30% too narrow, by our tests."], "caution": "Some of these results are doubtful; see the notes after them.", "structure": {"cell": {"a": 6.256, "b": 3.713, "c": 12.127}, "sites": [["Ba", "4c", 0.0896, 0.25, 0.1421], ["Ca", "4c", 0.413, 0.25, 0.8926], ["O", "4c", 0.1561, 0.25, 0.752], ["O", "4c", 0.2158, 0.25, 0.4817]], "relaxed_in": "r²SCAN", "starting_structure": "a calculated one from the Materials Project"}, "values": {"host_band_gap_eV": 4.27, "stable_charges": [0, -2], "further_charges_may_be_stable": true, "transition_levels": [{"charges": "0/-2", "above_valence_band_eV": 2.1, "below_conduction_band_eV": 2.17}]}, "ground_state": {"method": "r²SCAN", "program": "our DFT code", "energy_above_hull_meV_per_atom": 59, "magnetic_order": "none"}, "notes_on_the_results": {"notes": ["VASP then ran HSE06 on three of the defect's structures and on the perfect cell, with the atoms held. Those are the states that were stable in r²SCAN or might become so, and the hybrid hasn't tested any other charge. The valence-band top is the perfect cell's highest level, moved by r²SCAN's step from its k-point to the true top, and the gap of 4.3 eV is HSE06's by our DFT code.", "As the Fermi level rises through the gap, the defect's charge goes from 0 to −2. (0/−2) lies 2.10 eV above the valence-band top and 2.17 eV below the conduction-band bottom. It takes more than one electron at once (negative U), and there the charge −1 lies 0.25 eV higher. No positive state was found to be stable in the gap.", "Counting from the valence-band top, the study from r²SCAN's energies, in the same gap, has (0/−2) at 2.00 eV.", "At a charge of −2, it has 2 Ca at 2.09 Å and 2 Ba at 2.41 Å. At a charge of 0, it has 1 O at 1.50 Å, and one O atom has moved 0.7 Å away from it.", "At a charge of 0, HSE06 leaves a force of 1.2 eV/Å, net of any in the perfect cell, on an atom, so that state might gain up to some tenths of an eV by relaxing.", "No run was made at a positive charge, since the search stops where PBEsol shows no level of the defect's own for more holes, so such a state isn't ruled out.", "HSE06 often makes so wide a gap too narrow, by a few tenths of an eV or, in the widest, by over 2 eV, so levels may lie further from one edge or both than is given, and one just inside the true gap may be missed."], "on_the_method": {"known_error": "This sort of defect wasn't checked systematically, but donors' levels deeper than 0.1 eV were 0.3 eV from measured ones on average, and anion vacancies' 0.5 eV."}}, "run_times": {"this_property": ["Our DFT code, r²SCAN single point (16 atoms, 30 k-points): 11 s on 4 vCPUs (AMD EPYC).", "Our DFT code, HSE06 single point with band energies (16 atoms, 30 k-points, bands at 1 k-point): 40 s on 16 vCPUs (AMD EPYC).", "Our DFT code, r²SCAN single point with band energies (16 atoms, 64 k-points, bands at 4 k-points): 14 s on 4 vCPUs (AMD EPYC).", "Our DFT code, r²SCAN DFPT Γ-point phonons, permittivity and Born charges with their ground state (16 atoms, 30 k-points, further k-points of its own for the field's response): 34 s on 16 vCPUs (AMD EPYC).", "pydefect, finite-size charge corrections, 8 runs: 2 to 3 s each on 4 vCPUs, summing to 20 s.", "Its runs, timed or not, include those on the perfect crystal, and the semilocal search for the defect's structures."]}}